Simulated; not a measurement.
{"formula": "TiRhZnAl", "space_group": "F-43m", "property": "optical response and colour of a metal", "method": {"name": "r²SCAN", "program": "dft", "known_error": "In our tests on 21 metals, its reflectance near 633 nm missed the measured one by 4 percentage points in the median, but by 19 to 28 in copper, TiN and AuAl₂, and in an earlier test by 38 in VN."}, "notes": ["The spectrum is that of independent particles, without local fields or spin–orbit coupling. The free electrons' damping isn't calculated, but taken as 0.1 eV. The transitions between bands are smeared by 0.1 eV, and their lifetimes, which would smooth peaks and dips, are left out.", "A reflectance is a flat surface's at normal incidence, and the colour is that of its mirror reflection in daylight. They and ε are means over polarisations. The film is free-standing and has that mean ε, and the sunlight is AM1.5G. The sphere is far smaller than the wavelength, and a value for a range is a mean over photon energy. The dip is the lowest clear local minimum from 390 to 750 nm, and its place is only rough."], "caution": "Some of these results are doubtful; see the notes after them.", "values": {"unscreened_plasma_energy_of_free_electrons_eV": null, "lowest_plasmon_eV": null, "interband_onset_eV": 0.97, "reflectance_percent": {"450 nm": 47, "550 nm": 54, "633 nm": 59, "650 nm": 59}, "permittivity_at_633_nm": {"ε1": 1.2, "ε2": 29}, "dip_in_reflectance": {"wavelength_nm": 400, "reflectance_percent": 39}, "interband_ε2": {"0.5 eV": 0.02, "0.75 eV": 0.01, "1 eV": 1.9, "1.25 eV": 32, "1.5 eV": 59, "2 eV": 28, "3 eV": 12, "5 eV": 11}, "colour_CIELAB": {"L*": 78, "a*": 6, "b*": 7, "C*": 9}, "sunlight_absorbed_by_an_opaque_piece_percent": 44, "daylight_through_a_10_nm_film_percent": 23, "absorption_of_a_small_sphere_in_water_um2_per_um3": {"400 to 700 nm": 13, "700 to 1350 nm": 1.8}, "mean_interband_ε2_from_800_to_2500_nm": 20}, "structure": {"cell": {"a": 6.109}, "sites": [["Ti", "4a", 0, 0, 0], ["Rh", "4c", 0.25, 0.25, 0.25], ["Zn", "4d", 0.75, 0.75, 0.75], ["Al", "4b", 0.5, 0.5, 0.5]], "relaxed_in": "r²SCAN", "starting_structure": "a calculated one from the Alexandria database"}, "ground_state": {"method": "r²SCAN", "program": "dft", "energy_above_hull_meV_per_atom": 54, "magnetic_order": "none"}, "notes_on_the_results": {"notes": ["In this method it is a semimetal, whose few free carriers depend on how the Fermi level is smeared. Their plasma energy comes out about 0.8 eV, which is too rough to count as a value, and the plasmon gets none either.", "Up to 8 eV, the mean ε₂ of the transitions between bands has local peaks of 66 at 1.4 eV and 20 at 3.6 eV. It first reaches 1 at 0.97 eV.", "Between 0.5 and 5 eV, a small sphere of it in water absorbs with its most prominent peak at 2.96 eV, where its cross-section for each volume is 19 μm² per μm³ and ε is 3.2 + 13i. By 5 eV that cross-section has risen further, to 47. The sphere's plasmon needs ε₁ near −3.5 and a small ε₂.", "The remaining notes are on the crystal's structure and ground state.", "The ground state's bands, in r²SCAN, touch or overlap only slightly, and that functional can close a real gap."]}, "run_times": {"this_property": ["r²SCAN single point with independent-particle optics (4 atoms, 1,024 k-points, 52 bands, k·p interpolation between the k-points): 22 s on 4 vCPUs (AMD EPYC)."]}}